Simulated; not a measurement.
{"formula": "PrRu4P12", "space_group": "Im-3", "property": "relaxed structure and formation energy", "method": {"name": "r²SCAN", "program": "our DFT code", "known_error": "On compounds of trivalent lanthanides with 4f in the core in our tests, it missed measured volumes by 1.5% and five formation enthalpies by 0.1 eV per atom on average. Its competing phases and elements may have used one too. Put on one zero, their energies agreed within 0.13 meV per atom in nine of ten, but about one magnetic run in fifty ended in another state."}, "notes": ["A learned potential took the relaxation's first steps, and DFT finished it. No distortion of lower symmetry was looked for, except any that an order of spins or orbitals brings, so the crystal may be unstable against one.", "The hull is built from a list of measured and predicted phases of these elements, in the same method. Most of those were relaxed by a learned potential and then loosely by DFT, which in a few left the potential's cell as it was.", "The states at the Fermi level are averaged over about 0.1 eV.", "The formation energy is relative to double hcp Pr, hcp Ru and black P (measured enthalpies usually start from red P or else from white P, which lies higher).", "Our list of phases has no other structure of this formula, so none was compared.", "Pr is calculated as trivalent, with its 4f electrons held in the core, so their moment and levels are left out. Its PAW file is pslibrary's, regenerated with an added f projector that was set by agreement with VASP.", "Holding 4f in the core leaves false steps in formation energy from one lanthanide to the next. The energy above the hull mostly cancels these steps. A frozen 4f shell overstates the lanthanides' contraction."], "values": {"formation_energy_eV_per_atom": -0.745, "energy_above_hull_meV_per_atom": 12, "band_gap_eV": 0.0, "states_at_fermi_level_per_eV_per_atom": 0.25, "unenhanced_sommerfeld_coefficient_mJ_per_K2_per_mol_of_atoms": 0.59, "density_g_per_cm3": 5.77, "volume_Å3_per_atom": 15.51, "magnetic_order_without_4f_moments": "none", "dimensions_of_bonding": 3, "is_polar": false, "nearest_neighbours_Å": {"P–P": 2.29, "Ru–P": 2.36, "Pr–P": 3.12}, "neighbours": {"Pr": "12 P at 3.12 Å and 8 Ru at 3.50 Å", "Ru": "6 P at 2.36 Å and 2 Pr at 3.50 Å [RuP₆ octahedron, angles 82 to 98°]", "P": "2 P at 2.29 and 2.32 Å, 2 Ru at 2.36 Å and 1 Pr at 3.12 Å"}, "lowest_mixture_of_other_formulas": [{"formula": "RuP3", "space_group": "P-1", "share_of_atoms": 0.706, "formation_energy_eV_per_atom": -0.606, "structure_is_from": "the Materials Project"}, {"formula": "RuP2", "space_group": "Pnnm", "share_of_atoms": 0.176, "formation_energy_eV_per_atom": -0.69, "structure_is_from": "the Materials Project"}, {"formula": "PrP", "space_group": "Fm-3m", "share_of_atoms": 0.118, "formation_energy_eV_per_atom": -1.764, "structure_is_from": "the Materials Project"}], "energy_above_that_mixture_meV_per_atom": 12}, "measured": ["The measured bulk modulus is 207 ± 12 GPa, at room temperature, by x-ray diffraction under pressure, on a powder (Shirotani et al., Physica B: Condensed Matter, 2002).", "Measured: optical gap 0.01 eV (skutterudite, approximate, insulating phase below metal-insulator transition near 60 K, optical measurements)."], "structure": {"cell": {"a": 8.079}, "sites": [["Pr", "2a", 0, 0, 0], ["Ru", "8c", 0.25, 0.25, 0.25], ["P", "24g", 0, 0.1436, 0.3581]], "relaxed_in": "r²SCAN", "before_relaxation": {"source": "a calculated one from the Materials Project", "space_group": "Im-3", "cell": {"a": 8.072}, "sites": [["Pr", "2a", 0, 0, 0], ["Ru", "8c", 0.25, 0.25, 0.25], ["P", "24g", 0, 0.1434, 0.3584]]}}, "notes_on_the_results": {"notes": ["Through its 12 P, Pr shares faces with 8 Ru. Through its 6 P, Ru shares faces with 2 Pr, and corners with 6 Ru (Ru–P–Ru 118°).", "The relaxed crystal is itself among the listed phases, one from the Materials Project, and the Materials Project or the COD lists a sample in its space group.", "No moments survive from a start with parallel spins."]}, "run_times": {"relaxation_and_ground_state": ["The learned potential PET-OMat, first guess at the structure, which DFT may not use (17 atoms): 8 s on 4 vCPUs (AMD EPYC).", "Our DFT code, r²SCAN single point, 4 runs (17 atoms): from 9 s (5×5×5 k-mesh, light settings) to 15 s (7×7×7 k-mesh) on 4 vCPUs (AMD EPYC), summing to 53 s.", "Our DFT code, r²SCAN relaxation (17 atoms, 6×6×6 k-mesh, 5 steps): 13 s on 16 vCPUs (AMD EPYC).", "Our DFT code, r²SCAN single point with band energies (17 atoms, 6×6×6 k-mesh, bands at 57 k-points): 8 s on 16 vCPUs (AMD EPYC).", "Together these used 9.7 vCPU-minutes."]}}